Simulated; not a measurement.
{"conductor": "Rh (fcc)", "grain_boundary": "asymmetric 52.2° boundary (3 -4 0)/(2 -11 10) (Σ75)", "guest": "O", "series": ["One O atom in each repeat of the asymmetric 52.2° boundary (3 -4 0)/(2 -11 10) (Σ75) of Rh (fcc)"], "method_of_the_energies": "Plane-wave PAW DFT in our DFT code, at 0 K, without vibrations or spin–orbit coupling. The periodic cell has 236 atoms, and two boundaries about 15 Å apart, which an inversion makes alike. r²SCAN relaxed its atoms (to 0.015 eV/Å, on a coarser mesh, and without the program's test for saddles) and its third vector. The energies are single points on a mesh of 20 k-points in the whole zone, in a single layer along the normal, with a Gaussian smearing of 0.15 eV extrapolated to none, and with the search for lower electronic states on. Those in PBEsol and RPBE are on r²SCAN's structures, scaled evenly to each method's own bulk volume. The plane waves fade out smoothly around 540 eV in r²SCAN, 510 eV in PBEsol and 510 eV in RPBE. The segregation energy is the cost of moving the guest to the boundary from the perfect crystal, so a negative one favours the boundary. In the perfect crystal the guest has the lowest of 3 forms that r²SCAN relaxed, in holes that a learned potential proposed or in an atom's place. That cell is fixed, and has 144 sites and 72 k-points. Any of the host's atoms that are gained or lost count at the bulk's energy. The clean boundary has the same cutoffs and k-points.", "method_of_the_resistance": "Landauer transmission at zero bias between two semi-infinite perfect crystals, from plane-wave PAW DFT in our DFT code, in r²SCAN, PBEsol and LAK (the meta-GGA of Lebeda, Aschebrock and Kümmel), all on one structure. The junction's potential comes from a slab of 353 atoms, with about 15 Å or more of each crystal, k-points that span 38 Å or more, a Gaussian smearing of 0.1 eV and no search for lower electronic states. Each crystal's potential comes from a bulk run of its own. The plane waves fade out smoothly around 540 eV in r²SCAN, 510 eV in PBEsol and 570 eV in LAK. The conductance per area, G, is averaged over the electrons' energies at 300 K, with the atoms at rest, and is summed over 52 inequivalent k-points in r²SCAN, on a fixed mesh of 10×10. With G₁ and G₂ the perfect crystals' ballistic conductances, the specific resistance is 1/G − (1/G₁ + 1/G₂)/2, a formula that takes the arriving electrons' directions to be randomised. 1 fΩ m² is 10⁻¹⁵ Ω m². The junction is one boundary of the periodic cell, cut midway to the next on each side, and not relaxed again. The program's second, refined self-consistent run was left out.", "structure_found_by": "The clean boundary is the lowest that r²SCAN relaxed after a search on learned potentials. The learned potential PET-MAD relaxed one O atom in each of 190 of the boundary's holes, which gave 164 unlike sites that lie within 4 Å of its plane and beside a disturbed atom. This series takes that potential's three lowest, and others spread evenly over its ranks. This one was number 1 from the lowest, and r²SCAN relaxed it, with no annealing. The guests repeat with the cell.", "tests": "For three lone O and C atoms at such boundaries in Ru and Cu, finer meshes at the boundary changed the segregation energy by at most 0.025 eV (2.5%). A finer sum over k-points, with 15 Å of each crystal in place of 11, changed the added resistance by at most 3% of itself. Thicker grains weren't tested with a guest. Without one, grains about 1.7 times as thick changed the resistance by 7% in MoSi2, by 4% in Cu and by under 2% in seven other conductors. On 15 ordered grain boundaries in 11 conductors, 25 Å of each crystal in the slab changed the resistance by at most 0.5%. As a second code, SIESTA with TBtrans repeated 21 of our smaller general boundaries and faults in PBEsol, on the same structures and by the same formula. Of those, 9 had guests, and all were drawn at random. Our DFT code's whole resistance differed from SIESTA's by a median 0.9%, and by at most 19%.", "lab_check": "We found no usable measurement of what a known amount of an impurity adds to a boundary's resistance. On elemental metals' clean boundaries this method missed its lab check, as in earlier studies, since real polycrystals resisted up to several times as much. These energies haven't been compared with measurements.", "geometry": {"chosen": "At random, from the boundaries with unlike planes on the two sides that fit a small periodic cell, are turned by over 15° and lie over 10° from a symmetric one, leaving out those near Σ3 to Σ11. It stands for a general boundary, but isn't a draw from a real film's.", "lower grain": {"plane": "(3 -4 0)", "along_x": "[4 3 1]"}, "upper grain": {"plane": "(2 -11 10)", "along_x": "[5 0 -1]"}, "disorientation_deg": 52.2, "that_smallest_equivalent_rotation's_axis_from_the_boundary's_normal_deg": 90, "sigma": 75, "largest_strain_of_either_grain_in_the_plane_percent": 0.0, "r²SCAN_lattice_constants_A": [3.801, 3.801, 3.801]}, "guests_per_nm2": 0.92, "segregation_energy_eV": {"r²SCAN": -1.85, "PBEsol": -2.03, "RPBE": -1.72}, "resistance": {"r²SCAN": {"specific_resistance_fOhm_m2": 0.426, "conductance_per_fOhm_m2": 1.168, "perfect_crystal's_ballistic_conductance_per_fOhm_m2": {"lower grain": 2.34, "upper grain": 2.32}, "percent_of_channels_reflected": {"lower grain": 50.1, "upper grain": 49.6}, "percent_that_must_reflect_for_want_of_a_channel_at_the_same_wavevector_of_this_cell": {"lower grain": 3.0, "upper grain": 2.0}, "change_in_the_resistance_on_every_other_k_point_percent": 0.2}, "PBEsol": {"specific_resistance_fOhm_m2": 0.433, "conductance_per_fOhm_m2": 1.156, "perfect_crystal's_ballistic_conductance_per_fOhm_m2": {"lower grain": 2.33, "upper grain": 2.3}, "percent_of_channels_reflected": {"lower grain": 50.3, "upper grain": 49.8}, "percent_that_must_reflect_for_want_of_a_channel_at_the_same_wavevector_of_this_cell": {"lower grain": 3.0, "upper grain": 2.0}, "change_in_the_resistance_on_every_other_k_point_percent": 0.2}, "LAK": {"specific_resistance_fOhm_m2": 0.418, "conductance_per_fOhm_m2": 1.184, "perfect_crystal's_ballistic_conductance_per_fOhm_m2": {"lower grain": 2.35, "upper grain": 2.33}, "percent_of_channels_reflected": {"lower grain": 49.7, "upper grain": 49.2}, "percent_that_must_reflect_for_want_of_a_channel_at_the_same_wavevector_of_this_cell": {"lower grain": 3.0, "upper grain": 2.0}, "change_in_the_resistance_on_every_other_k_point_percent": 0.0}}, "its_range_across_methods_as_percent_of_their_mean": 3.7, "resistivity_that_one_such_boundary_across_a_line_every_10_nm_would_add_uOhm_cm": {"r²SCAN": 4.26, "PBEsol": 4.33, "LAK": 4.18}, "the_clean_boundary": {"r²SCAN_energy_J_m2": 1.53, "specific_resistance_fOhm_m2": {"r²SCAN": 0.414, "PBEsol": 0.423, "LAK": 0.403}}, "added_resistance": {"fOhm_m2": {"r²SCAN": 0.012, "PBEsol": 0.01, "LAK": 0.015}, "as_percent_of_the_clean": {"r²SCAN": 3.0, "PBEsol": 2.3, "LAK": 3.7}, "agreement": "Every method has the resistance rise.", "fOhm_m2_on_every_other_k_point": {"r²SCAN": 0.012, "PBEsol": 0.008, "LAK": 0.015}}, "the_boundary": {"about": "In r²SCAN, against the perfect crystal with as many atoms. An atom is disturbed if its dozen or so nearest neighbours lie, as a root mean square, over 0.27 Å from their places on either side. Those counts, the distances and the holes are of the host's atoms alone. A guest's neighbours reach to 1.25 times its shortest bond to another element, allowing for the atoms' sizes.", "guests": [{"height_over_the_boundary's_plane_A": -1.0, "neighbours_A": [["Rh", 1.99], ["Rh", 2.02], ["Rh", 2.09], ["Rh", 2.1]], "Voronoi_volume_A3": 11.7, "Bader_charge_e": -0.87}], "the_guest_in_the_bulk": {"sort": "an added atom", "neighbours_A": [["Rh", 1.91], ["Rh", 1.91], ["Rh", 1.91], ["Rh", 1.91]], "Voronoi_volume_A3": 10.2, "Bader_charge_e": -0.87}, "farthest_that_a_host_atom_moved_A": 0.42, "with_the_guests": {"repeat's_area_A2": 108.3, "excess_volume_A3_per_A2": 0.34, "disturbed_atoms_per_nm2": 36.0, "thickness_of_their_layer_A": 7.6, "change_in_pairs_within_3.24_A_per_nm2": {"Rh–Rh": -23.1}, "shortest_distances_A": {"Rh–Rh": {"here": 2.46, "in_the_bulk": 2.69}}, "roomiest_hole's_distance_to_its_atoms_A": {"here": 2.13, "in_the_bulk": 1.9}}, "clean": {"repeat's_area_A2": 108.3, "excess_volume_A3_per_A2": 0.29, "disturbed_atoms_per_nm2": 36.0, "thickness_of_their_layer_A": 7.5, "change_in_pairs_within_3.24_A_per_nm2": {"Rh–Rh": -22.2}, "shortest_distances_A": {"Rh–Rh": {"here": 2.46, "in_the_bulk": 2.69}}, "roomiest_hole's_distance_to_its_atoms_A": {"here": 2.19, "in_the_bulk": 1.9}}}, "structure": {"repeat_in_the_plane_A": [[9.6897, 0.0, 0.0], [2.2361, 11.1804, 0.0]], "lower_crystal": {"fills_the_heights_below_A": 0.0, "vectors_A": [[0.7454, 3.7268, 0.0], [-8.9443, 3.7268, 0.0], [-2.6088, 0.5218, 0.3801]], "atoms_A": [["Rh", 6.895, 3.466, -0.19]]}, "atoms_between_A": [["Rh", 5.024, 7.711, 0.18], ["Rh", 3.544, 0.261, 0.185], ["Rh", 4.29, 3.99, 0.197], ["Rh", 2.424, 8.241, 0.565], ["Rh", 0.932, 0.782, 0.573], ["Rh", 1.678, 4.509, 0.576], ["Rh", 9.5, 8.759, 0.929], ["Rh", 8.012, 1.303, 0.949], ["Rh", 8.762, 5.034, 0.957], ["Rh", 6.887, 9.275, 1.327], ["Rh", 5.408, 1.829, 1.33], ["Rh", 6.15, 5.557, 1.334], ["Rh", 3.534, 6.068, 1.704], ["Rh", 2.798, 2.35, 1.704], ["Rh", 4.286, 9.81, 1.709], ["Rh", 10.623, 6.601, 2.085], ["Rh", 11.368, 10.324, 2.089], ["Rh", 9.872, 2.869, 2.094], ["Rh", 8.752, 10.841, 2.459], ["Rh", 8.004, 7.122, 2.467], ["Rh", 7.268, 3.397, 2.479], ["Rh", 3.911, 0.197, 2.836], ["Rh", 5.384, 7.631, 2.844], ["Rh", 4.656, 3.916, 2.855], ["Rh", 2.794, 8.17, 3.221], ["Rh", 1.309, 0.723, 3.242], ["Rh", 2.045, 4.419, 3.244], ["Rh", 9.875, 8.674, 3.59], ["Rh", 8.371, 1.229, 3.591], ["Rh", 9.13, 4.963, 3.607], ["Rh", 7.245, 9.188, 3.969], ["Rh", 6.516, 5.49, 4.002], ["Rh", 5.783, 1.762, 4.022], ["Rh", 4.656, 9.746, 4.343], ["Rh", 3.178, 2.282, 4.357], ["Rh", 3.898, 5.984, 4.37], ["Rh", 1.314, 6.514, 4.726], ["Rh", 2.087, 10.253, 4.758], ["Rh", 0.554, 2.791, 4.772], ["Rh", 9.1, 10.74, 5.077], ["Rh", 8.373, 7.054, 5.115], ["Rh", 7.638, 3.354, 5.174], ["Rh", 4.318, 0.1, 5.443], ["Rh", 5.046, 3.828, 5.494], ["Rh", 5.76, 7.555, 5.519], ["Rh", 3.195, 8.094, 5.859], ["Rh", 2.371, 4.312, 5.96], ["Rh", 1.736, 0.716, 5.985], ["Rh", 8.724, 1.05, 6.169], ["Rh", 10.284, 8.583, 6.219], ["Rh", 9.481, 4.939, 6.272], ["Rh", 6.862, 5.495, 6.661], ["Rh", 7.625, 9.1, 6.676], ["Rh", 6.229, 1.821, 6.779], ["Rh", 5.099, 9.64, 6.934], ["Rh", 4.274, 5.865, 7.047], ["Rh", 1.727, 6.481, 7.368], ["O", 3.063, 1.521, 7.402], ["Rh", 10.07, 2.763, 7.415], ["Rh", 2.495, 10.248, 7.539], ["Rh", 9.51, 10.529, 7.63], ["Rh", 8.819, 6.954, 7.713], ["Rh", 3.988, 3.352, 7.8], ["Rh", 4.494, 0.23, 8.01], ["Rh", 7.756, 3.9, 8.32], ["Rh", 6.256, 7.538, 8.393], ["Rh", 3.686, 7.958, 8.409], ["Rh", 8.135, 1.416, 8.645], ["Rh", 10.736, 8.504, 8.817], ["Rh", 1.741, 4.511, 8.887], ["Rh", 2.039, 1.818, 9.077], ["Rh", 5.458, 5.073, 9.246], ["Rh", 4.602, 10.341, 9.292], ["Rh", 5.8, 2.389, 9.446], ["Rh", 8.478, 8.353, 9.803], ["Rh", 8.4, 10.964, 9.829], ["Rh", 9.142, 5.616, 9.869], ["Rh", 9.585, 3.01, 10.05], ["Rh", 0.19, 0.295, 10.165], ["Rh", 3.228, 6.223, 10.336], ["Rh", 3.61, 3.552, 10.483], ["Rh", 2.83, 8.904, 10.544], ["Rh", 3.938, 0.853, 10.687], ["Rh", 6.443, 9.378, 10.815], ["Rh", 6.842, 6.738, 10.884], ["Rh", 7.278, 4.085, 10.972], ["Rh", 7.686, 1.418, 11.219], ["Rh", 10.248, 9.911, 11.304], ["Rh", 10.595, 7.307, 11.343], ["Rh", 1.344, 4.673, 11.498], ["Rh", 1.718, 1.964, 11.686], ["Rh", 4.304, 10.509, 11.909], ["Rh", 5.036, 5.186, 11.981], ["Rh", 4.661, 7.83, 11.982], ["Rh", 5.423, 2.522, 12.149], ["Rh", 8.038, 11.026, 12.374], ["Rh", 8.371, 8.373, 12.463], ["Rh", 8.759, 5.729, 12.51], ["Rh", 9.152, 3.074, 12.678], ["Rh", 9.505, 0.398, 12.852], ["Rh", 2.784, 6.283, 13.03], ["Rh", 2.433, 8.928, 13.06], ["Rh", 3.168, 3.607, 13.158], ["Rh", 3.559, 0.962, 13.35], ["Rh", 6.169, 9.474, 13.497], ["Rh", 6.531, 6.814, 13.576], ["Rh", 6.894, 4.166, 13.664], ["Rh", 7.272, 1.498, 13.843], ["Rh", 9.879, 10.008, 13.999], ["Rh", 10.247, 7.363, 14.088], ["Rh", 10.619, 4.71, 14.181], ["Rh", 1.308, 2.043, 14.348], ["Rh", 3.923, 10.569, 14.53], ["Rh", 4.301, 7.908, 14.64], ["Rh", 4.666, 5.251, 14.649], ["Rh", 5.05, 2.603, 14.834], ["Rh", 7.656, 11.12, 15.017], ["Rh", 8.018, 8.461, 15.128]], "upper_crystal": {"fills_the_heights_above_A": 15.166, "vectors_A": [[9.6897, 0.0, 0.0], [2.2361, 11.1804, 0.0], [0.3727, -2.6585, 0.1267]], "atoms_A": [["Rh", 8.396, 5.8, 15.23]]}}, "run_times": ["relaxations of the guest in the boundary's holes, on the learned potential PET-MAD (236 atoms): 959 s on 32 vCPUs (AMD EPYC).", "r²SCAN relaxation of the boundary with its guest, in our DFT code (236 atoms): 207 s on 32 vCPUs (AMD EPYC).", "r²SCAN single points of the grains' perfect crystals, in our DFT code, 2 runs (1 atoms): 9 to 11 s each on one H200.", "r²SCAN relaxation of the clean boundary, in our DFT code (234 atoms): 13 s on one H200.", "relaxations of the guest in the perfect crystal's holes, on the learned potential PET-MAD (145 atoms): 76 s on 32 vCPUs (AMD EPYC).", "r²SCAN relaxation of the guest in the perfect crystal, in our DFT code, 3 runs (144 to 145 atoms): 12 to 27 s each on one H200.", "r²SCAN single point of the perfect supercell, in our DFT code, 2 runs (144 atoms): 12 to 71 s each on one H200.", "r²SCAN single point of the guest in the perfect crystal, in our DFT code (145 atoms): 108 s on one H200.", "PBEsol relaxation of the bulk, in our DFT code (1 atoms): 6 s on 16 vCPUs (AMD EPYC).", "PBEsol single point of the guest in the perfect crystal, in our DFT code (145 atoms): 65 s on one H200.", "PBEsol single point of the perfect supercell, in our DFT code (144 atoms): 40 s on one H200.", "RPBE relaxation of the bulk, in our DFT code (1 atoms): 6 s on 16 vCPUs (AMD EPYC).", "RPBE single point of the guest in the perfect crystal, in our DFT code (145 atoms): 72 s on one H200.", "RPBE single point of the perfect supercell, in our DFT code (144 atoms): 49 s on one H200.", "r²SCAN single point of the bicrystal with its guests, in our DFT code (236 atoms): 104 s on one H100.", "PBEsol single point of the bicrystal with its guests, in our DFT code (236 atoms): 71 s on one H100.", "PBEsol single points of the grains' perfect crystals, in our DFT code (1 atoms): 9 s on one H200.", "RPBE single point of the bicrystal with its guests, in our DFT code (236 atoms): 70 s on one H100.", "RPBE single points of the grains' perfect crystals, in our DFT code (1 atoms): 26 s on one H200.", "r²SCAN single point of the bicrystal, in our DFT code (234 atoms): 86 s on one H200.", "PBEsol single point of the bicrystal, in our DFT code (234 atoms): 45 s on one H200.", "RPBE single point of the bicrystal, in our DFT code (234 atoms): 47 s on one H200.", "r²SCAN transmission in our DFT code (353 atoms): 371 s on one H100.", "PBEsol transmission in our DFT code (353 atoms): 326 s on one H100.", "LAK transmission in our DFT code (353 atoms): 410 s on one H100.", "r²SCAN transmission in our DFT code (352 atoms): 348 s on one H200.", "PBEsol transmission in our DFT code (352 atoms): 301 s on one H200.", "LAK transmission in our DFT code (352 atoms): 393 s on one H200.", "r²SCAN relaxation of the boundary with its guests taken out again, in our DFT code (234 atoms): 24 s on one H100."]}